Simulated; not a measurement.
{"formula": "GdYbAg2", "space_group": "Fm-3m", "property": "Bader charges", "method": {"name": "r²SCAN, with Bader's analysis of the density", "program": "our DFT code", "known_error": "In our tests on over 100 crystals, our DFT code's and VASP's mean charges of an element differed by 0.01 e in the median, and by about 0.3 e at most, in perchlorates, where our DFT code's match a calculation with all the electrons."}, "notes": ["A Bader charge is not an oxidation state: in a salt it's usually smaller, and in an alloy it also counts how the atoms share the space.", "Our own script averages the atoms' charges, and gives any maximum of the density on a bond between two like atoms of a non-metal or metalloid to those atoms.", "Electrons between the atoms, as in an electride, count as an atom's unless the density has a maximum there.", "The values leave out spin–orbit coupling.", "The remaining notes are on the crystal's structure and ground state.", "r²SCAN binds trivalent Yb too weakly, by about 0.6 eV for each Yb atom beyond its usual error, and divalent YbCl₂ by 0.4, in our tests against measurement. It also puts Yb's filled 4f levels too high, which narrows the gap of a compound of divalent Yb or closes it.", "r²SCAN can choose the wrong magnetic order in a metal."], "caution": "The crystal's structure or ground state is in some doubt; see the notes after the results.", "values": {"mean_charges_e": {"Gd": 1.39, "Yb": 1.29, "Ag": -1.34}, "mean_basin_volumes_Å3": {"Gd": 19.9, "Yb": 17.8, "Ag": 29.1}}, "structure": {"cell": {"a": 7.268}, "sites": [["Gd", "4a", 0, 0, 0], ["Yb", "4b", 0.5, 0.5, 0.5], ["Ag", "8c", 0.25, 0.25, 0.25]], "relaxed_in": "r²SCAN", "starting_structure": "a calculated one from the Alexandria database"}, "ground_state": {"method": "r²SCAN", "program": "our DFT code", "energy_above_hull_meV_per_atom": 0, "magnetic_order": "antiferromagnetic"}, "notes_on_the_results": {"notes": ["The remaining notes are on the crystal's structure and ground state.", "In its magnetic order, a distortion strains the crystal by up to 0.5%, which is averaged out in the structure that is given.", "Spin–orbit coupling takes the ground state's density of states at the Fermi level from 0.98 to 1.44 per eV per atom. So large a change may come from a sharp peak, and is then unreliable."]}, "run_times": {"this_property": ["Our DFT code, r²SCAN single point with Bader charges (8 atoms, 1,372 k-points, spin-polarised): 1.7 min on 16 vCPUs (Intel Xeon)."]}}